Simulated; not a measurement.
{"formula": "Ca2Ir3Ge5", "space_group": "Ibam", "property": "relaxed structure and formation energy", "method": {"name": "r²SCAN", "program": "our DFT code", "known_error": "On alloys and other crystals with few anions or none in our tests, it missed measured formation enthalpies by 0.05 eV per atom and volumes by 1.5% on average. Its competing phases and elements may have used any of our builds. Put on one zero, their energies agreed within 0.13 meV per atom in nine of ten, but about one magnetic run in fifty ended in another state."}, "notes": ["A learned potential took the relaxation's first steps, and DFT finished it. No distortion of lower symmetry was looked for, except any that an order of spins or orbitals brings, so the crystal may be unstable against one.", "The values with spin–orbit coupling rest on a further run, with no atom moved. All the others leave it out. In our tests on six compounds, our DFT code and VASP differed by 0.01 eV per atom on average in the coupling's effect on the formation energy.", "The hull is built from a list of measured and predicted phases of these elements, in the same method. Most of those were relaxed by a learned potential and then loosely by DFT, which in a few left the potential's cell as it was.", "In our tests the cohesive energies of 22 transition metals missed by 0.4 eV per atom on average, and a compound carries its elements' errors in proportion.", "The states at the Fermi level are averaged over about 0.1 eV.", "A label such as Ir1 counts that element's sites, in the structure's order.", "The formation energy is relative to fcc Ca, fcc Ir and diamond Ge.", "Our list of phases has no other structure of this formula, so none was compared."], "values": {"formation_energy_eV_per_atom": -0.633, "energy_above_hull_meV_per_atom": 3, "cohesive_energy_eV_per_atom": 5.13, "band_gap_eV": 0.0, "states_at_fermi_level_per_eV_per_atom": 0.34, "unenhanced_sommerfeld_coefficient_mJ_per_K2_per_mol_of_atoms": 0.81, "density_g_per_cm3": 9.36, "volume_Å3_per_atom": 18.1, "magnetic_order": "none", "formation_energy_with_spin_orbit_eV_per_atom": -0.622, "band_gap_with_spin_orbit_eV": 0.0, "states_at_fermi_level_with_spin_orbit_per_eV_per_atom": 0.35, "dimensions_of_bonding": 3, "is_polar": false, "nearest_neighbours_Å": {"Ir–Ge": 2.39, "Ca–Ge": 3.02}, "neighbours": {"Ca": "10 Ge at 3.02 to 3.32 Å and 4 Ir (1 at 3.17, 2 at 3.21 and 1 at 3.36 Å)", "Ir1": "6 Ge (4 at 2.52 and 2 at 2.65 Å) and 2 Ir at 2.95 Å", "Ir2": "5 Ge (1 at 2.39, 2 at 2.48 and 2 at 2.51 Å) and 4 Ca (1 at 3.17, 2 at 3.21 and 1 at 3.36 Å)", "Ge1": "4 Ir at 2.51 Å, 2 Ge at 2.95 Å and 4 Ca at 3.20 Å", "Ge2": "3 Ir (2 at 2.48 and 1 at 2.65 Å), 4 Ge (2 at 2.68 and 2 at 2.95 Å) and 4 Ca at 3.26 Å", "Ge3": "3 Ir (1 at 2.39 and 2 at 2.52 Å), 2 Ge at 2.68 Å and 4 Ca (1 at 3.02, 2 at 3.18 and 1 at 3.32 Å)"}, "lowest_mixture_of_other_formulas": [{"formula": "CaIr2Ge2", "space_group": "I4/mmm", "share_of_atoms": 0.75, "formation_energy_eV_per_atom": -0.736, "structure_is_from": "the Materials Project"}, {"formula": "CaGe2", "space_group": "R-3m", "share_of_atoms": 0.15, "formation_energy_eV_per_atom": -0.56, "structure_is_from": "the Materials Project"}, {"formula": "Ge", "share_of_atoms": 0.1}], "energy_above_that_mixture_meV_per_atom": 3}, "structure": {"cell": {"a": 10.086, "b": 12.151, "c": 5.906}, "sites": [["Ca", "8j", 0.229, 0.3635, 0], ["Ir", "4a", 0, 0, 0.25], ["Ir", "8j", 0.1042, 0.6424, 0], ["Ge", "4b", 0.5, 0, 0.25], ["Ge", "8g", 0, 0.2182, 0.25], ["Ge", "8j", 0.1658, 0.0958, 0]], "relaxed_in": "r²SCAN", "before_relaxation": {"source": "a calculated one from the Alexandria database", "space_group": "Ibam", "cell": {"a": 10.171, "b": 12.25, "c": 5.968}, "sites": [["Ca", "8j", 0.2292, 0.363, 0], ["Ir", "4a", 0, 0, 0.25], ["Ir", "8j", 0.1041, 0.6426, 0], ["Ge", "4b", 0.5, 0, 0.25], ["Ge", "8g", 0, 0.2181, 0.25], ["Ge", "8j", 0.1662, 0.0953, 0]]}}, "notes_on_the_results": {"notes": ["The relaxed crystal is itself among the listed phases, one from Alexandria.", "No lower state came from starting with parallel spins."]}, "run_times": {"relaxation_and_ground_state": ["The learned potential PET-MAD, first guess at the structure, which DFT may not use (20 atoms): 17 s on 4 vCPUs (AMD EPYC).", "Our DFT code, r²SCAN single point, 2 runs (20 atoms): 40 s (96 k-points, light settings) and 46 s (32 k-points, spin-polarised) on 4 vCPUs (Intel Xeon).", "Our DFT code, r²SCAN single point, 3 runs (20 atoms): from 9 s (96 k-points, spin-polarised, light settings) to 29 s (288 k-points) on 16 vCPUs, summing to 65 s.", "Our DFT code, r²SCAN relaxation (20 atoms, 144 k-points, 6 steps): 14 s on 16 vCPUs (AMD EPYC).", "Our DFT code, r²SCAN single point with band energies (20 atoms, 144 k-points, bands at 122 k-points): 49 s on 16 vCPUs (Intel Xeon).", "Our DFT code, r²SCAN single point with density of states (20 atoms, 75 k-points, 600-point k-mesh for the density of states): 36 s on 16 vCPUs (Intel Xeon).", "Our DFT code, r²SCAN+SOC single point with density of states (20 atoms, 75 k-points, 600-point k-mesh for the density of states): 98 s on 16 vCPUs (Intel Xeon).", "Together these used 77 vCPU-minutes."]}}